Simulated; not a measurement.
{"formula": "RhAuAl2", "space_group": "P4/mmm", "property": "plasma frequency and Fermi velocity", "method": {"name": "r²SCAN", "program": "The DFT code and BoltzTraP2 26.3.1", "known_error": "In our tests on 28 metals, its plasma frequencies missed the measured ones by 13% in the median and were mostly too high, most of all in the magnets Fe and FeSn, at 1.7 and 2.6 times the measured."}, "notes": ["BoltzTraP2 interpolated the bands from 312 irreducible k-points. The sums over the Fermi surface are at 300 K, without spin–orbit coupling. The plasma frequency is Drude's, unscreened. All electrons are taken to have one mean free path λ, which isn't calculated. Correlations that make electrons heavier are left out."], "structure": {"cell": {"a": 3.011, "c": 6.45}, "sites": [["Rh", "1a", 0, 0, 0], ["Au", "1b", 0, 0, 0.5], ["Al", "2h", 0.5, 0.5, 0.228]], "relaxed_in": "r²SCAN", "starting_structure": "a calculated one from the Alexandria database"}, "values": {"plasma_frequency_eV": 6.91, "rms_fermi_velocity_1e5_m_per_s": 8.82, "resistivity_times_mean_free_path_1e-16_ohm_m2": 9.98, "lowest_plasma_frequency_eV": 6.53, "highest_plasma_frequency_eV": 7.61, "resistivity_times_mean_free_path_along_best_axis_1e-16_ohm_m2": 7.75, "resistivity_times_mean_free_path_along_worst_axis_1e-16_ohm_m2": 11.7}, "ground_state": {"method": "r²SCAN", "program": "dft", "energy_above_hull_meV_per_atom": 76, "magnetic_order": "none"}, "notes_on_the_results": {"notes": ["The plasma frequency is 6.53 eV in the ab plane and 7.61 along c, with a root mean square of 6.91. On their own k-mesh, these sums have 0.34 states per eV and atom at the Fermi level.", "The resistivity times λ is 11.7 × 10⁻¹⁶ Ω m² in the ab plane and 7.75 along c, with a harmonic mean of 9.98."]}, "run_times": {"this_property": ["r²SCAN single point with band energies, 3 runs (4 atoms, 726 k-points): from 8 s (bands at 126 k-points) to 8 s (bands at 320 k-points) on 4 vCPUs (AMD EPYC), summing to 24 s.", "BoltzTraP2, band interpolation and Boltzmann transport, 2 runs (4 atoms, 3 bands): 9 s (126 irreducible k-points) and 9 s (312 irreducible k-points) on 4 vCPUs (Intel Xeon).", "Together these used 2.8 vCPU-minutes."]}}